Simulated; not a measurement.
{"formula": "ReB2", "space_group": "P6_3/mmc", "property": "the elastic constants, and the bulk, shear and Young's moduli", "method": {"name": "small strains, starting from the crystal as relaxed in BEEF-vdW", "program": "VASP 6.6.1", "run_in": "BEEF-vdW", "as_run": ["VASP strained the relaxed crystal, in BEEF-vdW."], "in_general": "The cell is strained slightly along each independent direction, its atoms are relaxed, and the elastic constants are read from the stresses, in the ground state's own method and magnetic order. The moduli are Hill's means for a dense polycrystal at 0 K. They say how a perfect crystal gives at first, and nothing of when it yields or breaks. Our DFT code, VASP or ABINIT gives the forces and stresses, and our own scripts fit the constants to them. Outside our DFT code they also relax the atoms, and they correct VASP's stress for its cutoff."}, "notes": ["VASP strained the relaxed crystal, in BEEF-vdW."], "values": {"bulk_modulus_in_GPa": 335, "shear_modulus_in_GPa": 273, "Young's_modulus_in_GPa": 644}, "structure": {"cell": {"a": 2.91, "c": 7.505}, "sites": [["Re", "2c", "1/3", "2/3", 0.25], ["B", "4f", "1/3", "2/3", 0.5476]], "relaxed_in": "BEEF-vdW", "starting_structure": "a measured one from the Crystallography Open Database"}, "notes_on_the_results": {"notes": ["Elastic constants in GPa (atoms relaxed under strains of about 2%, x along a and y in the plane of a and b): C₁₁ = 636, C₁₂ = 155, C₁₃ = 119, C₃₃ = 1008, C₄₄ = 260.", "A polycrystal, by Hill's mean: bulk modulus 335 GPa, shear modulus 273 GPa, Young's modulus 644 GPa, Poisson's ratio 0.18."]}, "run_times": {"this_calculation": ["The learned potential PET-OMat, finite-difference Hessian to precondition DFT's relaxation, 4 runs (6 atoms): 8 to 9 s each on 4 vCPUs (AMD EPYC), summing to 33 s.", "VASP, BEEF-vdW relaxation in a fixed cell for the elastic constants, 4 runs (6 atoms, 4,761 k-points): from 2.0 min (2 steps) to 11 min (3 steps) on 16 vCPUs, summing to 25 min.", "Together these used 6.7 vCPU-hours."]}}